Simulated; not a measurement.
{"formula": "Si2ON2", "space_group": "Cmc2_1", "property": "point defect", "of": {"defect": "Zr on Si's site"}, "method": {"name": "DD-RSH-CAM supercell at one k-point, with the atoms relaxed from where r²SCAN left them after a search in PBEsol, and corrected for its size, with r²SCAN's changes of energy in a larger supercell of 160 atoms", "program": "VASP 6.6.1, with our DFT code for the band gap and the permittivities, and pydefect 0.10.1 for the correction", "known_error": "Only four levels of V to Ni in semiconductors were checked, which were 0.5 eV from measured ones on average and up to 1.2; those tests had no larger supercell, no relaxation in the hybrid and no 4d or 5d guest. This method failed a later check on impurities of many sorts, though it would have passed without the cases in Ge. It missed 6 of 24 measured levels, and we allowed at most a fifth. With each missed one put at a band edge, it was off by 19% of the gap on average, and a guess of mid-gap by 28%. That leaves out 82 more, which it hadn't settled or hadn't been run for. Of the 17 in hosts other than Ge it missed 3, and was off by 14%, against that guess's 25%."}, "notes": ["Charges from +2 to −4 were calculated, in a supercell of 80 atoms whose images lie 10.5 Å apart. There, at one mean-value k-point, away from Γ, VASP relaxed 45 defect structures with PBEsol, and then, with r²SCAN, the best at each charge that the defect held. A relaxation stops, often at its first step in the second functional, once it is predicted to gain under 4 meV more in the first or 8 meV in the second, and that gain is counted. One that runs out of steps may have up to 50 meV left. The size correction (after Kumagai and Oba) uses a static permittivity of 5.3 to 6.4 by axis.", "Where Zr has a partly filled d or f shell, its levels are less sure, since its starting structures and spins come from semilocal functionals, and a hybrid too can misplace such a shell.", "Each charge's spin was chosen at a k-point that splits degenerate levels, and in PBEsol unless another came close there, so a higher one may be the true one. An electron that might trap itself beside it wasn't sought. Only the nearest neighbours are listed, so longer bonds may be left out.", "The remaining notes are on the crystal's structure and ground state.", "The gap in r²SCAN is typically 20 to 30% too narrow, by our tests."], "caution": "Some of these results are doubtful; see the notes after them.", "structure": {"cell": {"a": 8.885, "b": 5.501, "c": 4.856}, "sites": [["Si", "8b", 0.1768, 0.1506, 0], ["O", "4a", 0, 0.2108, 0.0513], ["N", "8b", 0.2183, 0.1241, 0.6552]], "relaxed_in": "r²SCAN", "starting_structure": "a measured one from the Crystallography Open Database"}, "values": {"host_band_gap_eV": 8.13, "stable_charges": [1, 0, -2, -3], "further_charges_may_be_stable": true, "transition_levels": [{"charges": "+1/0", "above_valence_band_eV": 1.01, "below_conduction_band_eV": 7.12}, {"charges": "0/-2", "above_valence_band_eV": 6.67, "below_conduction_band_eV": 1.47}, {"charges": "-2/-3", "above_valence_band_eV": 7.78, "below_conduction_band_eV": 0.36}]}, "ground_state": {"method": "r²SCAN", "program": "our DFT code", "energy_above_hull_meV_per_atom": 0, "magnetic_order": "none"}, "notes_on_the_results": {"notes": ["VASP then relaxed the perfect cell and eight of the defect's structures in DD-RSH-CAM, on the same lattice. The perfect cell's atoms moved by up to 0.10 Å, which gained 0.27 eV, and the defect's structures were given the same moves beforehand. The valence-band top is the perfect cell's highest level, moved by r²SCAN's step from its k-point to the true top. The gap of 8.13 eV is DD-RSH-CAM's by our DFT code on r²SCAN's structure, less the 0.11 eV by which relaxing narrowed it at the cell's k-point. DD-RSH-CAM's share of exact exchange falls from 100% at short range to 31% at long range, which is the inverse of the crystal's electronic permittivity, and is half way between at 0.3 Å.", "With r²SCAN, VASP also relaxed the states that are stable or nearly so in a larger supercell, of 160 atoms whose images lie 13.2 Å apart, and corrected them likewise. That changed their energies by −0.04 eV at +1, −0.08 eV at 0, −0.10 eV at −1, −0.06 eV at −2 and −0.08 eV at −3. DD-RSH-CAM wasn't run in that cell, and its energies at those charges are given the same changes.", "As the Fermi level rises through the gap, the defect's charge goes from +1 to 0, then −2, then −3. (+1/0) lies 1.01 eV above the valence-band top and 7.12 eV below the conduction-band bottom. (0/−2) lies 6.67 eV above the valence-band top and 1.47 eV below the conduction-band bottom. It takes more than one electron at once, but there the charge −1 lies 0.01 eV higher, so near that a negative U isn't shown. (−2/−3) lies 7.78 eV above the valence-band top and 0.36 eV below the conduction-band bottom.", "Counting from the valence-band top, the study from r²SCAN's energies, in HSE06's gap of 6.6 eV, has (+1/0) at 0.52 eV; (0/−2) at 5.45 eV. That puts (+1/0) 6.08 eV and (0/−2) 1.15 eV below HSE06's conduction-band bottom. That study's energy at a charge of +1 isn't plain r²SCAN's, whose self-interaction tends to spread a carrier. The trapped hole's energy is taken from its orbital, as calculated in the same structure without that carrier.", "At a charge of 0, it has 1 O at 1.90 Å and 3 N at 1.99 to 2.02 Å, where Si had 1 O at 1.61 Å and 3 N at 1.72 Å. At a charge of +1, with one unpaired electron and 73% of the atoms' spin on one N, it has 1 O at 1.96 Å and 3 N at 1.98 to 2.02 Å, where Si had 1 O at 1.61 Å and 3 N at 1.72 Å, and lies 0.3 Å off the site. At a charge of −2, it has 1 O at 1.93 Å and 3 N at 2.06 to 2.17 Å, where Si had 1 O at 1.61 Å and 3 N at 1.72 Å, and lies 0.5 Å off the site, and one N atom has moved 1.9 Å off its site. At a charge of −3, with one unpaired electron and 81% of the atoms' spin on one Zr, it has 1 O at 2.02 Å and 3 N at 2.10 to 2.17 Å, where Si had 1 O at 1.61 Å and 3 N at 1.72 Å, and lies 0.5 Å off the site, and one N atom has moved 1.9 Å off its site.", "At a charge of −4 it can rearrange, but the best such structure that was found misses being stable by 0.50 eV where it comes nearest: it has 1 O at 2.00 Å and 3 N at 2.17 to 2.43 Å, where Si had 1 O at 1.61 Å and 3 N at 1.72 Å, and lies 0.6 Å off the site, and one N atom has moved 1.9 Å away from the defect's site.", "The defect's own relaxation in DD-RSH-CAM gained 0.17 eV at +2, 0.04 eV at +1, 0.04 eV at 0, 0.09 eV at −1, 0.09 eV at −2, 0.12 eV at −3 and 0.16 eV at −4. With self-interaction taken out, the study in r²SCAN traps a hole 0.52 eV from the valence-band top, at a charge of +1. Methods can differ by half an eV or more on such a carrier, even on one structure.", "The following capture's numbers are only for information, and aren't settled, since one of its two states isn't counted as stable. At a charge of −2 the defect can capture a hole from the valence-band top, which frees 6.66 eV. The atoms then rearrange, by 11.7 amu^½ Å in mass-weighted distance, and give 3.54 eV to phonons, so the emission peaks at 3.12 eV. Of that relaxation, 0.17 eV is the correction for the cell's size, mostly for the ions' polarisation beyond it. The motion and its forces are only those within the cell. An atom moves by 1.5 Å or more, so that distance is too long if a like site lies nearer. By the forces that set off that motion, the phonons' mean energy is 44 meV, and so the Huang–Rhys factor is 80. That makes the band 0.93 eV wide at half its height in the cold, and 1.12 eV at 300 K. The two states' parabolas cross 0.69 eV up, which is the classical barrier to capture without light. Any error in DD-RSH-CAM's gap passes into these energies. This capture is at the level (−1/−2), 6.66 eV above the valence-band top and 1.47 eV below the conduction-band bottom. That isn't among the levels above, since the state at a charge of −1 misses being stable by 0.01 eV where it comes nearest. In that state, with one unpaired electron and 90% of the atoms' spin on one Zr, it has 1 O at 1.94 Å and 3 N at 2.06 to 2.10 Å, where Si had 1 O at 1.61 Å and 3 N at 1.72 Å, and lies 0.3 Å off the site, and one O atom has moved 0.8 Å away from the defect's site.", "In the study in r²SCAN, the last electron at a charge of −3 is bound hardly more deeply, if at all, than one that traps itself in the perfect crystal, which gains perhaps 0.17 eV with its self-interaction avoided. So it may belong or pass to the host, and that charge may not be stable. In our tests on nine oxides of Zn, Cd or main-group metals, DD-RSH-CAM's gap was always wider than the measured one, by 0.7 eV on average. So this gap may be too wide, and levels may lie nearer one edge or both than is given.", "The functionals r²SCAN and DD-RSH-CAM agree that this defect can turn positive (a donor level) or negative (an acceptor level), but not on its charges: in r²SCAN it is stable at a charge of +1, 0 and −2; in DD-RSH-CAM at +1, 0, −2 and −3. A level counts here however deep it is, and needn't dope the crystal. Further charges may be stable in DD-RSH-CAM. The defect has no settled list of charges in HSE06. Of the levels that can be compared, (+1/0) differs most: r²SCAN and DD-RSH-CAM put it 8% and 12% of the way up their gaps, and differ by 4% of the gap. Levels that aren't settled in HSE06 are left out of this comparison, and the functionals may differ more on those. These results aren't independent: each hybrid starts from r²SCAN's structures and spins and tries no other charge, and r²SCAN takes HSE06's band edges.", "Across a series of dopants on Si's site in this crystal, r²SCAN, HSE06 and DD-RSH-CAM mostly agree on the trend of the levels that all three give as values. Among 9 dopants, 36 pairs of those levels have the same charges and lie at least 5% of the gap apart in some functional, and all three put 34 of these pairs in the same order. That leaves out any level that one of them doesn't settle, on which they may agree less. On whether a dopant can turn positive, negative, both or neither anywhere in the gap, they agree for 6 of the 7 whose stable charges all three give."]}, "run_times": {"this_property": ["Our DFT code, r²SCAN DFPT permittivity and Born charges with their ground state (10 atoms, 72 k-points, further k-points of its own for the field's response): 9 s on 4 vCPUs (AMD EPYC).", "Our DFT code, RPA@r²SCAN dielectric matrix at one q-point with its ground state (10 atoms, 6 k-points, 1,065 empty bands, 150 eV screening cutoff): 17 s on 16 vCPUs (AMD EPYC).", "Our DFT code, DD-RSH-CAM single point (10 atoms, 60 k-points): 16 s on 16 vCPUs (AMD EPYC).", "Our DFT code, DD-RSH-CAM's screened stand-in single point with band energies (10 atoms, 60 k-points, bands at 2 k-points): 23 s on 16 vCPUs (AMD EPYC).", "Our DFT code, r²SCAN single point (10 atoms, 72 k-points): 4 s on 4 vCPUs (AMD EPYC).", "Our DFT code, HSE06 single point with band energies (10 atoms, 60 k-points, bands at 2 k-points): 28 s on 16 vCPUs (AMD EPYC).", "Our DFT code, r²SCAN single point with band energies (10 atoms, 180 k-points, bands at 4 k-points): 5 s on 4 vCPUs (AMD EPYC).", "Our DFT code, r²SCAN DFPT Γ-point phonons, permittivity and Born charges with their ground state (10 atoms, 72 k-points, further k-points of its own for the field's response): 14 s on 16 vCPUs (AMD EPYC).", "pydefect, finite-size charge corrections, 64 runs: 2 to 4 s each on 4 vCPUs, summing to 2.7 min.", "Its runs, timed or not, include those on the perfect crystal, and the semilocal search for the defect's structures."]}}